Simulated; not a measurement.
{"formula": "CsCuVCl6", "space_group": "C2", "property": "effective masses", "method": {"name": "r²SCAN+U+rVV10 without spin–orbit coupling or phonons, as the bare bands' conductivity masses, averaged over each edge's carriers at 300 K", "program": "The DFT code and BoltzTraP2 26.3.1"}, "notes": ["A carrier's mass is the harmonic mean over directions.", "The distance to the next band is the least at one k-point, among the states within 0.1 eV of the edge.", "A density-of-states mass is that of one band with both spins which would hold as many carriers.", "The moments are held in their order, which a real crystal may have lost at 300 K. Another order, even of nearly the same energy, can halve or double a heavy mass.", "Values are capped at 50 mₑ. A heavier mass is only rough, and the interpolation's noise can make it far too light.", "These masses can depend strongly on the U, and with the same U two codes differed by a quarter in one of our tests. Real carriers in such a crystal may hop as small polarons, which are left out.", "Coordinates of k are in the reciprocal axes of the conventional cell.", "The remaining notes are on the crystal's structure and ground state.", "r²SCAN binds monovalent Cu in halides too weakly against divalent Cu and the metal, by 0.3 to 0.5 eV for each Cu atom in our tests against measurement. So it makes the real CuCl, CuBr and CuI unstable, and halides with less Cu too stable.", "r²SCAN+U+rVV10 can choose the wrong magnetic order, or give one to a crystal that really has none.", "With a U, an order of the d orbitals can distort a crystal far more than it really does."], "caution": "Some of these results are doubtful; see the notes after them.", "values": {"electron_mass_mₑ": 12, "electron_masses_by_direction_mₑ": {"at 3° from [101]": 7.4, "along b": 12, "at 7° from [10−1]": 32}, "electron_density_of_states_mass_mₑ": 7.0, "effective_density_of_conduction_states_at_300_K_per_cm3": 4.6e+20, "conduction_bottom_at": "zone-boundary point k = (0, 1, 0.5)", "distance_to_the_next_conduction_band_of_its_spin_eV": 0.51, "distance_to_the_conduction_bottom_of_the_other_spin_eV": 1.81, "hole_mass_mₑ": 24, "hole_masses_by_direction_mₑ": {"at 6° from a": 11, "at 6° from the normal to the ab plane": "over 50", "along b": "over 50"}, "hole_density_of_states_mass_mₑ": 10, "effective_density_of_valence_states_at_300_K_per_cm3": 7.9e+20, "valence_top_at": "near k = (0, 0.31, 0.5)", "distance_to_the_next_valence_band_of_its_spin_eV": 0.02, "distance_to_the_valence_top_of_the_other_spin_eV": 0.32}, "structure": {"cell": {"a": 6.557, "b": 10.383, "c": 7.722, "beta": 94.58}, "sites": [["Cs", "2a", 0, 0, 0], ["Cu", "2b", 0, 0.7063, 0.5], ["V", "2b", 0, 0.3609, 0.5], ["Cl", "4c", 0.1254, 0.5434, 0.6781], ["Cl", "4c", 0.1633, 0.2264, 0.7035], ["Cl", "4c", 0.1913, 0.8582, 0.6545]], "relaxed_in": "r²SCAN+U+rVV10 (U = 1 eV on V)", "starting_structure": "a calculated one from the Alexandria database"}, "ground_state": {"method": "r²SCAN+U+rVV10", "program": "dft", "energy_above_hull_meV_per_atom": 50, "magnetic_order": "ferrimagnetic", "kind_of_order_is_decided_in_this_method": false}, "notes_on_the_results": {"notes": ["Holes, whose edge lies at a point near k = (0, 0.31, 0.5): 10.9 mₑ at 6° from a, 51 at 6° from the normal to the ab plane and 71 along b, with a harmonic mean of 23.9. Their density-of-states mass, that of one band with both spins which would hold as many carriers as all their valleys do, is 9.99 mₑ. At the edge's own wavevector, the next band of its spin lies 0.23 eV lower. Among the states within 0.1 eV of the edge, that vertical distance falls to about 0.02 eV. The other spin's edge lies about 0.32 eV lower.", "HSE06 puts the valence top at zone-boundary point k = (0.5, 0.5, −0.5), so the holes' masses may differ from these.", "The gap of these bands, 0.94 eV, is well under HSE06's, 2.55, but HSE06 can overstate the gaps of such compounds, so either may be the nearer.", "The remaining notes are on the crystal's structure and ground state.", "The crystal's relaxation began in space group P312 with 9 atoms in the primitive cell, and didn't keep that symmetry.", "The magnetic order is undecided, since the lowest states are too close to rank with confidence.", "The crystal has moments on Cu, which has no U, and in our tests on such compounds the gap in r²SCAN+U+rVV10 was typically a third of HSE06's."], "on_the_method": {"known_error": "We have no test on magnets or on bands as narrow as its electrons' and holes', whose masses depend strongly on the functional and the U, and whose real carriers often hop as small polarons."}}, "run_times": {"this_property": ["r²SCAN+U+rVV10 single point with band energies, 5 runs (9 atoms, 144 k-points, spin-polarised): from 21 s (bands at 2 k-points) to 62 s (bands at 301 k-points) on 16 vCPUs, summing to 3.3 min.", "BoltzTraP2, band interpolation and Boltzmann transport (9 atoms, 5 bands, 388 irreducible k-points): 3 s on 4 vCPUs (AMD EPYC).", "Together these used 53 vCPU-minutes."]}}